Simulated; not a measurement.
{"formula": "Ba4SnGe", "space_group": "C2/c", "property": "Mössbauer parameters", "of": {"nucleus": "119Sn"}, "method": {"name": "r²SCAN", "program": "dft", "known_error": "In our tests its isomer shifts missed 27 measured ones by 0.12 mm/s on average, and its splittings were typically a quarter off, and too large for tin(II)."}, "notes": ["The parameters are for atoms at rest. Velocities are for the γ ray of 23.87 keV. The splitting has the sign of eQVzz, for the excited level's tabulated quadrupole moment Q of −132 mb (Stone, IAEA, INDC(NDS)-0833, 2021).", "The hyperfine field rests on the calculated magnetic order, leaves out its orbital and dipolar parts, and isn't given as a value. At Sb in Pd₂MnSb it was 15% too large (Phys. Rev. C 13, OSTI 7362589).", "The isomer shift is against CaSnO₃ or SnO₂, from the density at the nucleus by a straight line that is fitted to the measured shifts of 27 sites. How well it ranks similar crystals hasn't been tested.", "Spin–orbit coupling is left out, which can move the gradients at and beside Sn. In our tests it moved some heavy elements' by next to nothing, and Bi's in Bi₂Se₃ by over half.", "The gradients are those of the magnetic state, whose order, uneven filling of the orbitals or slight distortion can give a site a gradient or an asymmetry that the structure's symmetry forbids."], "caution": "The crystal's structure or ground state is in some doubt; see the notes after the results.", "values": {"sites": {"Sn": {"isomer_shift_mm_per_s": 1.97, "quadrupole_splitting_mm_per_s": -1.23, "Vzz_1e21_V_per_m2": 14.6, "asymmetry": 0.3, "Vzz_axis": "at 59° to its shortest bond (to Ba)", "contact_hyperfine_field_T": null}}}, "structure": {"cell": {"a": 10.637, "b": 15.458, "c": 7.624, "beta": 120.4}, "sites": [["Ba", "8f", 0.1187, 0.1709, 0.078], ["Ba", "8f", 0.2056, 0.4397, 0.2877], ["Sn", "4e", 0, 0.6352, 0.25], ["Ge", "4e", 0, 0.0011, 0.25]], "relaxed_in": "r²SCAN", "starting_structure": "a calculated one from the Alexandria database"}, "ground_state": {"method": "r²SCAN", "program": "dft", "energy_above_hull_meV_per_atom": 82, "magnetic_order": "ferromagnetic", "kind_of_order_is_decided_in_this_method": false}, "notes_on_the_results": {"notes": ["At Sn the calculation gives a contact hyperfine field of +7.9 T, counted as positive along the crystal's net spin moment.", "By Löwdin's projections, Sn's valence shell holds 1.43 s and 3.26 p electrons, of which the p orbital along the axis of Vzz holds 1.02 electrons, and the two across it 1.12 each on average. These counts move charge from anions to cations, so they compare only between sites with like neighbours, and to about 0.03 electron. In our tests an imbalance of under 0.2 electron followed the gradient poorly. In a few test crystals an s electron was worth about +3.6 mm/s of shift, and a p electron −0.4.", "The remaining notes are on the crystal's structure and ground state.", "The magnetic order is undecided, since a rougher run with opposed spins, which are slight within the atomic spheres, ended near or below parallel spins and wasn't followed up. DFT often gives a metal weak moments that the real one lacks, so this one's may not be real."]}, "run_times": {"this_property": ["r²SCAN single point with electric field gradients, 2 runs (12 atoms, spin-polarised): 35 s (160 k-points) and 1.7 min (360 k-points) on 16 vCPUs.", "r²SCAN single point (12 atoms, 160 k-points, spin-polarised): 48 s on 16 vCPUs (AMD EPYC).", "Together these used 49 vCPU-minutes."]}}